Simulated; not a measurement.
{"formula": "LaMoBO6", "space_group": "P2_1", "property": "elastic stiffness", "method": {"name": "r²SCAN, from the stresses under strains of about 1% with the atoms relaxed, at 0 K", "program": "dft", "known_error": "In our tests of r²SCAN on semiconductors and insulators without moments, the bulk modulus was typically 6% from the measured one (167 crystals), and the shear modulus 4%, mostly too high (57)."}, "notes": ["The constants are the independent ones, in Voigt's notation, with x along a and y in the plane of a and b.", "The first three moduli are a polycrystal's, as Hill's means of Reuss's and Voigt's bounds, and they give the sound speeds and the Debye temperature. The hydrostatic bulk modulus is a single crystal's, in the limit of zero pressure. The minimum conductivity is Cahill's estimate of what vibrations alone would carry in the same solid fully disordered, at high temperature, and isn't the crystal's.", "An elastically stable crystal can still have unstable vibrations.", "The remaining notes are on the crystal's structure and ground state.", "In a wide-gap oxide of Ti, V, Nb, Ta, Mo or W, the gap in r²SCAN is typically 0 to 15% below the measured edge of absorption, by our tests."], "values": {"bulk_modulus_GPa": 101, "shear_modulus_GPa": 37.3, "young_modulus_GPa": 99.6, "poisson_ratio": 0.34, "elastically_stable": true, "elastic_constants_GPa": {"C11": 168, "C12": 51.2, "C13": 77.8, "C22": 155, "C23": 83.5, "C33": 169, "C44": 52.5, "C55": 30.3, "C66": 23.3, "C15": -7.8, "C25": -6.4, "C35": 5.0, "C46": 3.8}, "density_g_per_cm3": 4.9, "hydrostatic_bulk_modulus_GPa": 99.8, "bulk_modulus_bounds_GPa": [99.8, 102], "shear_modulus_bounds_GPa": [34.8, 39.8], "universal_anisotropy_index": 0.74, "bulk_over_shear_modulus": 2.7, "young_moduli_along_x_y_z_GPa": [128, 110, 103], "linear_compressibilities_along_x_y_z_per_TPa": [3.79, 4.15, 2.08], "longitudinal_sound_speed_km_per_s": 5.54, "transverse_sound_speed_km_per_s": 2.76, "mean_sound_speed_km_per_s": 3.09, "debye_temperature_K": 393, "minimum_lattice_thermal_conductivity_W_per_m_K": 1.1}, "structure": {"cell": {"a": 10.304, "b": 4.17, "c": 16.351, "beta": 98.59}, "sites": [["La", "2a", 0.0119, 0, 0.3132], ["La", "2a", 0.3222, 0.5372, 0.0199], ["La", "2a", 0.3451, 0.0624, 0.6469], ["Mo", "2a", 0.0252, 0.0883, 0.8802], ["Mo", "2a", 0.3079, 0.4696, 0.4541], ["Mo", "2a", 0.3597, 0.1133, 0.213], ["B", "2a", 0.0367, 0.9458, 0.539], ["B", "2a", 0.2958, 0.6166, 0.7942], ["B", "2a", 0.3691, 0.1163, 0.8722], ["O", "2a", 0.003, 0.6215, 0.5326], ["O", "2a", 0.0123, 1.0011, 0.77], ["O", "2a", 0.0314, 0.506, 0.8706], ["O", "2a", 0.1056, 0.0492, 0.6093], ["O", "2a", 0.114, 0.5036, 0.0735], ["O", "2a", 0.1559, 0.5548, 0.3898], ["O", "2a", 0.177, 0.999, 0.9442], ["O", "2a", 0.221, 0.0313, 0.2597], ["O", "2a", 0.2271, 0.5123, 0.724], ["O", "2a", 0.3016, 0.0518, 0.4641], ["O", "2a", 0.3209, 0.56, 0.564], ["O", "2a", 0.3288, 0.9409, 0.8008], ["O", "2a", 0.3357, 0.4407, 0.8657], ["O", "2a", 0.3471, 0.0254, 0.1029], ["O", "2a", 0.3667, 0.5315, 0.2035], ["O", "2a", 0.4381, 0.0162, 0.9428], ["O", "2a", 0.4465, 0.5501, 0.4071], ["O", "2a", 0.4886, 0.5257, 0.7226]], "relaxed_in": "r²SCAN", "starting_structure": "a measured one from the Crystallography Open Database"}, "ground_state": {"method": "r²SCAN", "program": "dft", "energy_above_hull_meV_per_atom": 1, "magnetic_order": "none"}, "run_times": {"this_property": ["r²SCAN relaxation in a fixed cell for the elastic constants, 6 runs (54 atoms, 30 k-points): from 2.4 min to 3.9 min (both of those: 7 steps) on 16 vCPUs (Intel Xeon), summing to 17 min.", "r²SCAN relaxation in a fixed cell for the elastic constants, 2 runs (54 atoms, 30 k-points, 7 steps): 7 s each on one H100 GPU.", "r²SCAN relaxation in a fixed cell for the elastic constants (54 atoms, 30 k-points, 3 steps): 59 s on 4 vCPUs (AMD EPYC 9R45).", "Together these used 4.6 vCPU-hours and 13 s of an H100."]}}